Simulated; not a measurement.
{"series": "Ions by the loss of X from Sn(OiPr)X3, in the gas", "what_changes": "the ligand X", "about": "These values are gathered from the members' own records, and the series may have further members that aren't given here. A pair of members is compared in the methods that have both. The methods disagree on it if two put it in opposite orders, each by more than any stated margin, and it's otherwise too close to tell if one is within that margin. Signs are counted likewise. A percentage is null where the mean size is within the margin. Agreement between methods doesn't show that they're right.", "quantities": [{"quantity": "the threshold at 0 K of dissociative attachment, with the electron on what is lost, in eV", "methods_and_checks": ["A threshold is the least energy that an electron has to bring for the parts at rest, with no barrier or resonance calculated, and a negative one means that the step gives out energy. Single points in PySCF, in a triple-zeta basis with diffuse functions (quadruple zeta for CCSD(T)), on ωB97X-D3(BJ) structures, with a shared spin–orbit shift and, unless the value is vertical, zero-point energy. A member may never have been made. Each ion has the lowest form that any start reached. Other isomers weren't searched for, and may lie lower. Thresholds of attachment aren't checked against measurements."], "members": [{"member": "e⁻ + SnH3(OiPr) → SnH2(OiPr) + H⁻ (X = H)", "ωB97M-V": 2.35, "PBE0-D3(BJ)": 2.4, "r²SCAN-D4": 2.29, "B2GP-PLYP-D3(BJ)": 2.53, "CCSD(T)": 2.43}, {"member": "e⁻ + SnMe3(OiPr) → SnMe2(OiPr) + CH3⁻ (X = Me)", "ωB97M-V": 2.89, "PBE0-D3(BJ)": 2.89, "r²SCAN-D4": 2.73, "B2GP-PLYP-D3(BJ)": 2.91}, {"member": "e⁻ + SnCl3(OiPr) → SnCl2(OiPr) + Cl⁻ (X = Cl)", "ωB97M-V": 0.03, "PBE0-D3(BJ)": 0.0, "r²SCAN-D4": -0.08, "B2GP-PLYP-D3(BJ)": 0.03}], "agreement": {"margin": 0.05, "all methods": {"on_each_member's_sign": {"agree": 2, "disagree": 0, "too_close_to_tell": 1}, "on_each_pair's_order": {"agree": 3, "disagree": 0}}, "PBE0-D3(BJ) against ωB97M-V": {"on_each_member's_sign": {"agree": 2, "disagree": 0, "too_close_to_tell": 1}, "on_each_pair's_order": {"agree": 3, "disagree": 0}, "mean_difference": 0.00667, "mean_absolute_difference_as_percent_of_the_mean_size": 1.5, "mean_absolute_difference_in_changes_between_members_as_percent_of_their_mean_size": 2.8}, "r²SCAN-D4 against ωB97M-V": {"on_each_member's_sign": {"agree": 2, "disagree": 0, "too_close_to_tell": 1}, "on_each_pair's_order": {"agree": 3, "disagree": 0}, "mean_difference": -0.11, "mean_absolute_difference_as_percent_of_the_mean_size": 6.3, "mean_absolute_difference_in_changes_between_members_as_percent_of_their_mean_size": 3.5}, "B2GP-PLYP-D3(BJ) against ωB97M-V": {"on_each_member's_sign": {"agree": 2, "disagree": 0, "too_close_to_tell": 1}, "on_each_pair's_order": {"agree": 3, "disagree": 0}, "mean_difference": 0.0667, "mean_absolute_difference_as_percent_of_the_mean_size": 3.8, "mean_absolute_difference_in_changes_between_members_as_percent_of_their_mean_size": 6.3}}}, {"quantity": "the threshold at 0 K of dissociative ionisation, in eV", "methods_and_checks": ["A threshold is the least energy that an electron has to bring for the parts at rest, with no barrier or resonance calculated, and a negative one means that the step gives out energy. Single points in PySCF, in a triple-zeta basis with diffuse functions (quadruple zeta for CCSD(T)), on ωB97X-D3(BJ) structures, with a shared spin–orbit shift and, unless the value is vertical, zero-point energy. A member may never have been made. Each ion has the lowest form that any start reached. Other isomers weren't searched for, and may lie lower. The check that follows covers only the members that are marked as within it. On 16 measured thresholds of dissociative ionisation (of halomethanes, three hydrides and three carbonyls), ωB97M-V is off by a mean of 0.25 eV (2.1%), which passes the limit of 3% that was set beforehand, as do its trends."], "members": [{"member": "e⁻ + SnH3(OiPr) → SnH2(OiPr)⁺ + H + 2 e⁻ (X = H)", "ωB97M-V": 10.24, "PBE0-D3(BJ)": 10.13, "r²SCAN-D4": 10.19, "B2GP-PLYP-D3(BJ)": 10.12, "CCSD(T)": 10.27}, {"member": "e⁻ + SnMe3(OiPr) → SnMe2(OiPr)⁺ + CH3 + 2 e⁻ (X = Me)", "ωB97M-V": 9.35, "PBE0-D3(BJ)": 9.21, "r²SCAN-D4": 9.08, "B2GP-PLYP-D3(BJ)": 9.22}, {"member": "e⁻ + SnCl3(OiPr) → SnCl2(OiPr)⁺ + Cl + 2 e⁻ (X = Cl)", "note": "In ωB97M-V the form found of SnCl2(OiPr)⁺ lies 1.14 eV above SnCl2 and OiPr⁺ (rearranged), so it's at best metastable, and a loose complex of those would be lower.", "ωB97M-V": 11.7, "PBE0-D3(BJ)": 11.6, "r²SCAN-D4": 11.63, "B2GP-PLYP-D3(BJ)": 11.59}], "agreement": {"margin": 0.05, "all methods": {"on_each_member's_sign": {"agree": 3, "disagree": 0}, "on_each_pair's_order": {"agree": 3, "disagree": 0}}, "PBE0-D3(BJ) against ωB97M-V": {"on_each_member's_sign": {"agree": 3, "disagree": 0}, "on_each_pair's_order": {"agree": 3, "disagree": 0}, "mean_difference": -0.117, "mean_absolute_difference_as_percent_of_the_mean_size": 1.1, "mean_absolute_difference_in_changes_between_members_as_percent_of_their_mean_size": 1.7}, "r²SCAN-D4 against ωB97M-V": {"on_each_member's_sign": {"agree": 3, "disagree": 0}, "on_each_pair's_order": {"agree": 3, "disagree": 0}, "mean_difference": -0.13, "mean_absolute_difference_as_percent_of_the_mean_size": 1.2, "mean_absolute_difference_in_changes_between_members_as_percent_of_their_mean_size": 9.4}, "B2GP-PLYP-D3(BJ) against ωB97M-V": {"on_each_member's_sign": {"agree": 3, "disagree": 0}, "on_each_pair's_order": {"agree": 3, "disagree": 0}, "mean_difference": -0.12, "mean_absolute_difference_as_percent_of_the_mean_size": 1.2, "mean_absolute_difference_in_changes_between_members_as_percent_of_their_mean_size": 0.9}}}, {"quantity": "the threshold at 0 K of dissociative attachment, with the electron on what remains, in eV", "methods_and_checks": ["A threshold is the least energy that an electron has to bring for the parts at rest, with no barrier or resonance calculated, and a negative one means that the step gives out energy. Single points in PySCF, in a triple-zeta basis with diffuse functions (quadruple zeta for CCSD(T)), on ωB97X-D3(BJ) structures, with a shared spin–orbit shift and, unless the value is vertical, zero-point energy. A member may never have been made. Each ion has the lowest form that any start reached. Other isomers weren't searched for, and may lie lower. Thresholds of attachment aren't checked against measurements."], "members": [{"member": "e⁻ + SnH3(OiPr) → SnH2(OiPr)⁻ + H (X = H)", "ωB97M-V": 0.91, "PBE0-D3(BJ)": 0.86, "r²SCAN-D4": 0.85, "B2GP-PLYP-D3(BJ)": 0.87, "CCSD(T)": 0.9}, {"member": "e⁻ + SnMe3(OiPr) → SnMe2(OiPr)⁻ + CH3 (X = Me)", "ωB97M-V": 0.96, "PBE0-D3(BJ)": 0.94, "r²SCAN-D4": 0.71, "B2GP-PLYP-D3(BJ)": 0.89}, {"member": "e⁻ + SnCl3(OiPr) → SnCl2(OiPr)⁻ + Cl (X = Cl)", "ωB97M-V": -0.24, "PBE0-D3(BJ)": -0.19, "r²SCAN-D4": -0.18, "B2GP-PLYP-D3(BJ)": -0.31}], "agreement": {"margin": 0.05, "all methods": {"on_each_member's_sign": {"agree": 3, "disagree": 0}, "on_each_pair's_order": {"agree": 2, "disagree": 1}}, "PBE0-D3(BJ) against ωB97M-V": {"on_each_member's_sign": {"agree": 3, "disagree": 0}, "on_each_pair's_order": {"agree": 2, "disagree": 0, "too_close_to_tell": 1}, "mean_difference": -0.00667, "mean_absolute_difference_as_percent_of_the_mean_size": 5.7, "mean_absolute_difference_in_changes_between_members_as_percent_of_their_mean_size": 8.3}, "r²SCAN-D4 against ωB97M-V": {"on_each_member's_sign": {"agree": 3, "disagree": 0}, "on_each_pair's_order": {"agree": 2, "disagree": 0, "too_close_to_tell": 1}, "mean_difference": -0.0833, "mean_absolute_difference_as_percent_of_the_mean_size": 17.5, "mean_absolute_difference_in_changes_between_members_as_percent_of_their_mean_size": 25.8}, "B2GP-PLYP-D3(BJ) against ωB97M-V": {"on_each_member's_sign": {"agree": 3, "disagree": 0}, "on_each_pair's_order": {"agree": 2, "disagree": 0, "too_close_to_tell": 1}, "mean_difference": -0.06, "mean_absolute_difference_as_percent_of_the_mean_size": 8.5, "mean_absolute_difference_in_changes_between_members_as_percent_of_their_mean_size": 2.5}}}]}